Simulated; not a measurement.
{"reaction": "Al(tBu)3 → AlH(tBu)2 + Me2C=CH2", "what": "β-Hydride elimination from tBu in tris(tert-butyl)aluminium, in the gas", "ligands": {"tBu": "tert-butyl"}, "about": "Each species is calculated as one uncharged molecule in vacuum, in its lowest form found, whatever its form in a real solid, liquid or vapour. Molecules are chosen to fill series, and some have never been made.", "series": ["β-Hydride elimination from tBu in M(tBu)3, in the gas", "β-Hydride elimination from X in AlX3, in the gas", "β-Hydride elimination from tBu in Al(tBu)Z2, in the gas"], "method": {"program": "The DFT code, in Gaussian basis sets, with all electrons and scalar relativity (X2C).", "structures": "Shapes, conformers and spins were searched with the learned potential OrbMol-v2. The lowest few of each spin were then relaxed in PBE0-D3(BJ), which also gave the harmonic vibrations. That used x2c-TZVPPall on C and H, and the energies' basis on other atoms.", "energies": "Single points on those structures, each with a search for lower electronic states, in x2c-TZVPPall (quadruple zeta from K on) with added diffuse functions, and with no counterpoise correction. Open shells are unrestricted, and so is a singlet where that lowers it. Each species has the spin that is lowest in ωB97M-V, which is the main method. ωB97M(2) is a double hybrid.", "CCSD(T)": "On restricted Hartree–Fock orbitals, in x2c-TZVPPall, plus MP2's change on going to x2c-QZVPPall with added diffuse functions. Hf to Hg instead have cc-pwCVTZ-PP and cc-pwCVQZ-PP, with core potentials. The valence is correlated, with any shells just under it, and the rest is frozen. It isn't extrapolated to a complete basis.", "thermal_terms": "An ideal gas at 1 bar, of rigid rotors with PBE0-D3(BJ)'s unscaled harmonic vibrations. The entropy of modes under about 100 cm⁻¹ is damped by Grimme's formula. Only one conformer counts, so entropies and free energies of floppy molecules are rough. All the methods share these terms, and the spin–orbit shift.", "charges_and_bond_orders": "Intrinsic charges and spin populations come from the DFT code's own form of intrinsic atomic orbitals, and bond orders are Wiberg–Mayer indices in similar orbitals.", "spin_orbit_coupling": "Only degenerate radicals' first-order lowering is counted, from their PBE0 orbitals, or for a free atom from the DFT code's built-in PBE atom."}, "check_against_measurements": "This kind of step is unchecked, as the check had no such case. On 16 measured enthalpies of reductive elimination (of H2, CH4, SiH4 or a halogen, mostly from groups 13 and 14), ωB97M-V is off by a mean of 11 kJ/mol (3.7%), and passes the marks that were set beforehand.", "check_of_the_search": "Of 139 random reactions that were searched again, with 2.5 times the effort and other random starts, 0 of 263 species and 2 of 32 saddles came out over 4 kJ/mol lower. The largest fall in a barrier was 41 kJ/mol (13%). The reaction enthalpies moved by a mean of 0.1 kJ/mol (0.04%). That leaves out 1 whose repeat hadn't ended.", "products_less_reactants": {"enthalpy_at_298_K_kJ_per_mol": {"ωB97M-V": 81.8, "PBE0-D3(BJ)": 89.3, "r²SCAN-D4": 79.9, "ωB97M(2)": 81.4, "CCSD(T)": 80.3}, "agreement": "The 5 values agree on its sign. They span 9 kJ/mol, or 11% of ωB97M-V's.", "its_parts_kJ_per_mol": {"ωB97M-V electronic energy": 99.0, "spin–orbit shift": 0.0, "PBE0-D3(BJ) zero-point energy": -19.3, "heating to 298 K": 2.1}, "PBE0-D3(BJ)_entropy_at_298_K_J_per_mol_K": 201, "ωB97M-V_Gibbs_energy_at_1_bar_kJ_per_mol": {"298 K": 22, "500 K": -19, "700 K": -60}, "D3(BJ)_dispersion's_part_of_PBE0's_value_kJ_per_mol": 25.3}, "barrier": {"path": "One step, in the reactant's spin, in which a hydrogen moves from the ligand's β carbon to the centre, through a four-membered ring. No other mechanism was searched, and one may be faster.", "search": "It's the lowest found in 32 tries with the learned potential OrbMol-v2, refined in PBE0-D3(BJ). Only the potential's own saddle, which lies close by, was followed downhill to both sides.", "check_against_measurements": "A check on 9 measured activation energies (of β-hydride elimination from alkyls of B, Al and Ga, and of the decay of SiH4, Si2H6 and GeH4) missed its marks, as only 5 gave a saddle in PBE0. With ωB97M-V added for such saddles, 9 of the same cases give one, and ωB97M-V is off by a mean of 10 kJ/mol (6.3%), and most on Si2H6, whose saddle lies under its products. Its changes between like molecules are 83% off, and too few are clear for a verdict.", "from_the_separate_reactants_to_the_saddle_without_tunnelling": {"enthalpy_at_298_K_kJ_per_mol": {"ωB97M-V": 126.2, "PBE0-D3(BJ)": 117.2, "r²SCAN-D4": 104.9, "ωB97M(2)": 130.5, "CCSD(T)": 128.0}, "agreement": "The 5 values agree on its sign. They span 26 kJ/mol, or 20% of ωB97M-V's.", "its_parts_kJ_per_mol": {"ωB97M-V electronic energy": 137.7, "spin–orbit shift": 0.0, "PBE0-D3(BJ) zero-point energy": -9.6, "heating to 298 K": -1.9}, "PBE0-D3(BJ)_entropy_at_298_K_J_per_mol_K": -5, "ωB97M-V_Gibbs_energy_at_1_bar_kJ_per_mol": {"298 K": 128, "500 K": 128, "700 K": 129}, "D3(BJ)_dispersion's_part_of_PBE0's_value_kJ_per_mol": -2.1}, "saddle_in_PBE0-D3(BJ)": {"imaginary_wavenumber_cm⁻¹": 715, "breaking": [{"bond": "C–H", "length_Å": 1.712, "order": 0.29}, {"bond": "Al–C", "length_Å": 2.198, "order": 0.43}], "forming": [{"bond": "Al–H", "length_Å": 1.669, "order": 0.54}], "moving_hydrogen's_intrinsic_charge_e": -0.13, "centre's_intrinsic_charge_e": 0.82, "atoms_Å": "Al 0.000 0.000 0.000; C -2.350 1.499 0.916; C -0.897 1.245 1.304; C -0.904 0.548 2.667; C -0.172 2.579 1.472; H -2.917 0.568 0.836; H -2.843 2.119 1.678; H -2.453 2.029 -0.034; H 0.104 0.387 3.056; H -1.434 1.172 3.401; H -1.410 -0.421 2.638; H -0.649 3.171 2.265; H -0.192 3.184 0.564; H 0.874 2.445 1.758; C -0.257 2.316 -2.025; C 0.084 0.844 -2.027; C -0.951 -0.101 -2.059; C 1.372 0.532 -2.750; H 0.531 2.914 -1.565; H -0.362 2.670 -3.058; H -1.188 2.535 -1.505; H -1.192 -0.991 -0.617; H -1.985 0.219 -1.991; H -0.804 -1.053 -2.555; H 1.356 1.004 -3.740; H 2.252 0.918 -2.231; H 1.513 -0.538 -2.898; C 1.094 -2.140 1.550; C 1.579 -1.143 0.494; C 2.659 -0.256 1.113; C 2.194 -1.951 -0.642; H 0.340 -2.821 1.147; H 0.665 -1.656 2.429; H 1.938 -2.753 1.898; H 3.068 0.457 0.392; H 3.497 -0.867 1.477; H 2.287 0.315 1.968; H 2.926 -2.663 -0.236; H 2.725 -1.324 -1.358; H 1.448 -2.536 -1.188"}}, "rates": {"method": "Transition-state theory for this one path, with no tunnelling or recrossing. It's capped where the step or its reverse would outrun the collisions of hard spheres 5 Å across. It's the forward rate alone, in the high-pressure limit, so a small molecule at a reactor's pressure can be far slower, and a surface far faster. The rates aren't checked against measurements, and an error of 10 kJ/mol changes one 8-fold at 300 °C. The methods share their entropies, whose error can be tenfold too, and isn't in the spread.", "200 °C": {"log10_of_the_rate_per_s": {"ωB97M-V": -1.1, "PBE0-D3(BJ)": -0.1, "r²SCAN-D4": 1.2, "ωB97M(2)": -1.6, "CCSD(T)": -1.3}, "spread_across_methods_in_powers_of_ten": 2.8, "in_ωB97M-V": {"set_by": "the saddle", "ΔH_kJ_per_mol": 125, "log10_of_the_prefactor_of_exp(−ΔH/RT)_per_s": 12.7}}, "300 °C": {"log10_of_the_rate_per_s": {"ωB97M-V": 1.4, "PBE0-D3(BJ)": 2.2, "r²SCAN-D4": 3.3, "ωB97M(2)": 1.0, "CCSD(T)": 1.2}, "spread_across_methods_in_powers_of_ten": 2.3, "in_ωB97M-V": {"set_by": "the saddle", "ΔH_kJ_per_mol": 125, "log10_of_the_prefactor_of_exp(−ΔH/RT)_per_s": 12.8}}, "400 °C": {"log10_of_the_rate_per_s": {"ωB97M-V": 3.2, "PBE0-D3(BJ)": 3.9, "r²SCAN-D4": 4.8, "ωB97M(2)": 2.8, "CCSD(T)": 3.0}, "spread_across_methods_in_powers_of_ten": 2.0, "in_ωB97M-V": {"set_by": "the saddle", "ΔH_kJ_per_mol": 125, "log10_of_the_prefactor_of_exp(−ΔH/RT)_per_s": 12.9}}}, "species": [{"species": "Al(tBu)3", "name": "tris(tert-butyl)aluminium", "formula": "C12H27Al", "spin": "singlet", "starts_relaxed": {"by the learned potential": 32, "by DFT, until clearly higher": 2}, "in_PBE0-D3(BJ)": {"bonds_to_the_centre": [{"ligand": "tBu", "count": 3, "distances_Å": {"Al–C": 2.003}, "bond_order": 0.77, "relaxed_force_constant_N_per_m": 188, "ligand's_intrinsic_charge_e": -0.34}], "angles_degrees": {"C–Al–C": [120]}, "centre's_charge_e": {"intrinsic": 1.02, "Bader": 2.24}, "dipole_moment_D": 0.14, "highest_filled_level_eV": -6.4, "orbital_gap_eV": 5.63, "zero_point_energy_kJ_per_mol": 951.7, "entropy_at_298_K_J_per_mol_K": 565, "strongest_harmonic_infrared_bands_[cm⁻¹,km/mol]": [[591, 105], [831, 88], [2991, 559], [3060, 86], [3073, 198]], "atoms_Å": "Al 0.000 0.000 0.000; C -2.726 0.509 0.965; C -1.268 0.715 1.375; C -1.090 0.148 2.780; C -0.977 2.220 1.425; H -2.995 -0.551 0.927; H -3.394 0.982 1.699; H -2.955 0.945 -0.008; H -0.075 0.276 3.162; H -1.764 0.663 3.479; H -1.331 -0.916 2.828; H -1.657 2.716 2.132; H -1.115 2.709 0.456; H 0.042 2.435 1.764; C 0.957 1.593 -2.113; C -0.177 0.580 -1.908; C -1.494 1.264 -2.260; C 0.022 -0.585 -2.878; H 1.943 1.166 -1.910; H 0.970 1.945 -3.154; H 0.841 2.479 -1.480; H -2.345 0.583 -2.186; H -1.705 2.129 -1.626; H -1.462 1.627 -3.298; H 0.001 -0.220 -3.915; H 0.976 -1.092 -2.735; H -0.771 -1.333 -2.788; C 1.297 -2.143 1.535; C 1.637 -0.995 0.585; C 2.470 0.045 1.347; C 2.495 -1.556 -0.544; H 0.715 -2.926 1.039; H 0.735 -1.814 2.409; H 2.220 -2.616 1.901; H 2.789 0.872 0.704; H 3.383 -0.418 1.746; H 1.933 0.474 2.197; H 3.412 -2.001 -0.132; H 2.804 -0.792 -1.260; H 1.979 -2.343 -1.099"}}, {"species": "AlH(tBu)2", "name": "bis(tert-butyl)hydridoaluminium", "formula": "C8H19Al", "spin": "singlet", "starts_relaxed": {"by the learned potential": 32, "by DFT, until clearly higher": 2}, "in_PBE0-D3(BJ)": {"bonds_to_the_centre": [{"ligand": "H", "count": 1, "distances_Å": {"Al–H": 1.598}, "bond_order": 0.91, "relaxed_force_constant_N_per_m": 198, "ligand's_intrinsic_charge_e": -0.23}, {"ligand": "tBu", "count": 2, "distances_Å": {"Al–C": 1.985}, "bond_order": 0.77, "relaxed_force_constant_N_per_m": 201, "ligand's_intrinsic_charge_e": -0.35}], "angles_degrees": {"C–Al–C": [124], "C–Al–H": [117, 119]}, "centre's_charge_e": {"intrinsic": 0.92, "Bader": 2.24}, "dipole_moment_D": 0.56, "highest_filled_level_eV": -6.48, "orbital_gap_eV": 5.45, "zero_point_energy_kJ_per_mol": 649.1, "entropy_at_298_K_J_per_mol_K": 477, "strongest_harmonic_infrared_bands_[cm⁻¹,km/mol]": [[675, 285], [1862, 237], [2992, 309], [3069, 130], [3101, 131]], "atoms_Å": "Al 0.000 0.000 0.000; H -1.009 -1.230 -0.151; C -0.445 2.420 1.476; C 0.063 0.997 1.716; C 1.496 1.064 2.242; C -0.824 0.318 2.756; H -0.425 2.995 2.413; H 0.168 2.964 0.752; H -1.479 2.438 1.118; H 1.532 1.634 3.181; H 2.175 1.558 1.542; H 1.906 0.072 2.458; H -0.810 0.880 3.700; H -1.865 0.253 2.430; H -0.491 -0.700 2.979; C 2.411 -0.542 -1.294; C 1.202 0.372 -1.532; C 1.682 1.816 -1.627; C 0.532 -0.030 -2.843; H 2.957 -0.282 -0.383; H 3.122 -0.460 -2.129; H 2.128 -1.599 -1.227; H 2.187 2.147 -0.716; H 2.398 1.929 -2.452; H 0.859 2.510 -1.818; H 1.242 0.051 -3.678; H -0.320 0.613 -3.082; H 0.170 -1.061 -2.821"}}, {"species": "Me2C=CH2", "name": "isobutene", "formula": "C4H8", "smiles": "C=C(C)C", "spin": "singlet"}], "run_times": ["search over shapes, conformers and spins, with the learned potential OrbMol-v2, 3 runs (12 to 40 atoms): 18 to 364 s each on 4 vCPUs (AMD EPYC, Intel Xeon).", "PBE0-D3(BJ) relaxations and vibrations, in the DFT code (40 atoms): 341 s on 16 vCPUs (AMD EPYC).", "single points in four functionals, with PBE0's charges and bond orders, in the DFT code, 2 runs (40 atoms): 201 to 246 s each on 16 vCPUs (AMD EPYC).", "PBE0-D3(BJ) relaxations and vibrations, in the DFT code (28 atoms): 210 s on 8 vCPUs (AMD EPYC).", "single points in four functionals, with PBE0's charges and bond orders, in the DFT code (28 atoms): 146 s on 8 vCPUs (AMD EPYC).", "PBE0-D3(BJ) relaxations and vibrations, in the DFT code (12 atoms): 16 s on 4 vCPUs (AMD EPYC).", "single points in four functionals, with PBE0's charges and bond orders, in the DFT code (12 atoms): 53 s on 4 vCPUs (AMD EPYC).", "CCSD(T) in a triple-zeta basis, and MP2 in a quadruple-zeta one, in the DFT code, 2 runs (40 atoms): 70 s each on one H200.", "CCSD(T) in a triple-zeta basis, and MP2 in a quadruple-zeta one, in the DFT code (28 atoms): 560 s on 32 vCPUs (AMD EPYC).", "CCSD(T) in a triple-zeta basis, and MP2 in a quadruple-zeta one, in the DFT code (12 atoms): 16 s on 8 vCPUs (AMD EPYC).", "search for the saddle point, with the learned potential OrbMol-v2 (40 atoms): 1,149 s on 4 vCPUs (AMD EPYC).", "PBE0-D3(BJ) saddle search and vibrations, in the DFT code (40 atoms): 216 s on 16 vCPUs (AMD EPYC)."]}